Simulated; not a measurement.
{"formula": "SmIr4B4", "space_group": "P4_2/n", "property": "Bader charges", "method": {"name": "r²SCAN, with Bader's analysis of the density", "program": "our DFT code", "known_error": "In our tests on ten compounds of lanthanides with 4f in the core, our DFT code's charge on the lanthanide was 0.03 to 0.08 e higher than VASP's, and no other element's differed by more."}, "notes": ["A Bader charge is not an oxidation state: in a salt it's usually smaller, and in an alloy it also counts how the atoms share the space.", "Our own script averages the atoms' charges, and gives any maximum of the density on a bond between two like atoms of a non-metal or metalloid to those atoms.", "Electrons between the atoms, as in an electride, count as an atom's unless the density has a maximum there.", "The values leave out spin–orbit coupling.", "The remaining notes are on the crystal's structure and ground state.", "Sm is calculated as trivalent, with its 4f electrons held in the core, so their moment and levels are left out. Its PAW file is pslibrary's, regenerated with an added f projector that was set by agreement with VASP.", "The ground state's values with spin–orbit coupling are our DFT code's without it, plus the changes that VASP finds in r²SCAN, since our DFT code can't add it with our PAW files that hold 4f electrons in the core."], "structure": {"origin_choice": 2, "cell": {"a": 7.637, "c": 3.962}, "sites": [["Sm", "2a", 0.25, 0.25, 0.25], ["Ir", "8g", 0.09, 0.6408, 0.1401], ["B", "8g", 0.0282, 0.9076, 0.1416]], "relaxed_in": "r²SCAN", "starting_structure": "a calculated one from the Materials Project"}, "values": {"mean_charges_e": {"Sm": 1.77, "Ir": -0.6, "B": 0.16}, "mean_basin_volumes_Å3": {"Sm": 17.1, "Ir": 17.5, "B": 7.1}}, "ground_state": {"method": "r²SCAN", "program": "our DFT code", "energy_above_hull_meV_per_atom": 0, "magnetic_order_without_4f_moments": "none"}, "run_times": {"this_property": ["Our DFT code, r²SCAN single point with Bader charges (18 atoms, 400 k-points): 25 s on 16 vCPUs (AMD EPYC)."]}}